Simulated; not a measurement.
{"step": "Si3H8* → SiH3SiH2SiH2* + H*", "covered_by": "F*, 16 in the cell, or 10.1 a nm²", "face": "MnP-type RhSi(011)", "about": "Part of a network of reactions for the thermal atomic layer deposition of RhSi on itself. The slab was cut from the crystal at rev-vdW-DF2's lattice (a = 5.570, b = 3.107, c = 6.393 Å), and is 7.0 Å thick, with its lowest 50% of atoms held and Si outermost. In rev-vdW-DF2 it had the lowest surface energy of 38 endings of 9 low-index faces that aren't polar, each in its smallest cell, at chemical potentials midway between those of the film's equilibria with its two neighbouring solids. In rev-vdW-DF2's tests of this slab with Cl, CO and an adatom, a finer k-mesh than the energies' moved an energy of adsorption by up to 0.02 eV (1.2%), and more held layers by 0.05 eV (3.8%), where the percentages are of those energies' mean size. The film is taken to be this form of the crystal, though it may grow in another, or be amorphous.", "method": "Plane-wave PAW DFT in our DFT code. rev-vdW-DF2 made the structures and vibrations, from starts that learned potentials proposed, and r²SCAN+rVV10, optB88-vdW and RPBE are single points on those structures. optB88-vdW is close kin to rev-vdW-DF2, so their agreement shows little. RPBE has no dispersion, so it binds large fragments too weakly, to the slab and to each other. A star marks what is adsorbed. Energies are electronic, with no zero-point energy unless they say so. PET-MAD ran with D3 dispersion. The slab is Rh48Si48, with its lowest 48 atoms held, in a cell of 1.58 nm² by 25 Å, with a dipole correction. Its k-mesh is 2×2 shifted for structures and 2×2 shifted for energies, which are extrapolated from a Gaussian smearing of 0.2 eV. Each energy had a search for lower electronic states. rev-vdW-DF2's also tested for a magnet, and the other methods have spin only where it found one. In a bond or a structure the slab's atoms are marked (s) and the layer's (l), and z is from the slab's highest atom under the layer alone. Atoms count as bonded within 1.22 times the sum of their covalent radii plus 0.1 Å, and hollows of different stacking aren't told apart. Wavenumbers are with the slab held still, so by the reduced mass the stretch of a bond to one of its atoms is too low, by up to about half where that atom is much the lighter. The layer is held still too, so the stretch of a heavy atom's bond to one of its light atoms can be several times too low. The layer's copies are spectators, and whatever the equation names is added to them. Every structure has that same count, which stay whole on the slab but are arranged anew, and its energy is taken against the layer alone, as its own search arranged it, which needn't be the lowest way. What is added can squeeze the spectators into the rest of a small cell, which can cost more than on a wide face at this coverage. Only a metal atom that is added, bare or in a complex, may bond to spectators, and not if one of its ligands is their like. Any other bond to one counts as another species, and so as another step. Whether such a layer would form, or last at a process's temperature, isn't tested here. Each reactant and product is at its lowest found, in a cell of its own with the whole layer. But Si3H8* was sought by landing the free molecule, so a lower form may lie behind a barrier. A path may pass through such a form, and the values still count from the given one.", "the_layer_alone_in_rev-vdW-DF2": {"copies_by_their_bonds": {"F to 1 Si": 13, "F to 1 Rh and 1 Si": 3}, "it_rebuilds_the_face": "It moves atoms of the slab by up to about 1.8 Å."}, "search": "The learned potential PET-MAD began 18 scans and 40 guesses with the bonds half made, tried tops in 96 further arrangements of the spectators, and refined the lowest. A further search put DFT's top on the clean face among the spectators. DFT tried only the lowest few paths, and a lower one may exist. Moves between sites, of the spectators too, are taken to be faster than the step.", "known_errors": ["Against 15 barriers of small molecules on Ru, Rh, Ir and NiAl, derived from measurements (three are those of functionals that match molecular beams, one of them RPBE), the mean absolute error was 0.41 eV (46% of the mean size) in rev-vdW-DF2, 0.50 (55%) in r²SCAN+rVV10, 0.35 (39%) in optB88-vdW and 0.16 (18%) in RPBE. On average rev-vdW-DF2 put the 7 from the gas 0.56 eV (77%) too low, the 5 splittings on the surface 0.29 eV (31%) too low and the 3 recombinations 0.28 eV (22%) too high. In rev-vdW-DF2, 29 differences between them of over 0.2 eV (0.87 on average) were 58% off, and 86% had the right sign. So rev-vdW-DF2 missed our pass mark (0.2 eV and 25%, with differences under 50% off and 85% right in sign). RPBE met it. Trends between faces are barely tested. No measured case had a halogen, a precursor or a large ligand, or was on Mo or a silicide.", "That check is of clean faces. Among spectators only two values were checked, water's binding among O on Ru and CO's barrier to burning among O on Rh (with 0.44 of a layer, against the measured 0.5), and the mean absolute error was 0.18 eV (20% of the mean size) in rev-vdW-DF2, 0.33 (37%) in r²SCAN+rVV10, 0.18 (21%) in optB88-vdW and 0.27 (30%) in RPBE. These are too few for a pass.", "A lower arrangement may exist. A fragment that is no step's reactant has seldom had such a start.", "Of 161 random states and tops on covered faces, a search twice as long from another seed found one lower by over 0.1 eV for 29 (18%), by 1.12 eV at most, and only a higher one for 25. It found one for 1 of the 2 that had none.", "In 14 random cases with no spin in the narrower cells, VASP's r²SCAN+rVV10 gave the saddles' heights over their two ends within 0.008 eV of this program's on average (1.0% of their mean size), and 0.04 eV at worst."], "outcome": "The top is a saddle that was converged on DFT's forces, with a negative curvature along its mode. DFT relaxations from its two sides gave the structures before and after it. Those could stop at 0.05 eV/Å, so either may be a shelf and no true minimum. It's the highest point of a path of several stages, not all of which DFT followed. The Si–H distance is already 2.04 Å in the minimum before this saddle, which is past what counts as a bond. DFT also followed that first stretch, and its top lies 0.13 eV lower in rev-vdW-DF2.", "top_above_the_reactants_eV": {"covered": {"rev-vdW-DF2": 0.21, "r²SCAN+rVV10": 0.17, "optB88-vdW": 0.34, "RPBE": 0.47, "range": "0.30 eV, 101% of their mean size (0.17 eV without RPBE)"}, "clean": {"rev-vdW-DF2": 0.0, "r²SCAN+rVV10": 0.01, "optB88-vdW": 0.01, "RPBE": 0.01}}, "top_above_the_free_molecule_eV": {"covered": {"r²SCAN+rVV10": -0.98, "optB88-vdW": -0.82, "RPBE": 0.92, "signs": "differ, but only by RPBE's"}, "clean": {"rev-vdW-DF2": -1.11, "r²SCAN+rVV10": -1.34, "optB88-vdW": -0.87, "RPBE": 0.18}}, "top_above_the_products_eV": {"covered": {"r²SCAN+rVV10": 1.55, "optB88-vdW": 1.2, "RPBE": 1.75}, "clean": {"rev-vdW-DF2": 1.18, "r²SCAN+rVV10": 1.25, "optB88-vdW": 1.18, "RPBE": 1.08}}, "reaction_energy_eV": {"covered": {"r²SCAN+rVV10": -1.39, "optB88-vdW": -0.87, "RPBE": -1.28, "signs": "agree"}, "clean": {"rev-vdW-DF2": -1.18, "r²SCAN+rVV10": -1.24, "RPBE": -1.07}}, "rise_of_the_top_from_the_clean_face_eV": {"r²SCAN+rVV10": 0.36, "optB88-vdW": 0.05, "RPBE": 0.74, "signs": "agree"}, "rates": {"about": "By transition-state theory, at kT/h over the highest in free energy of the top and the two sides, with no tunnelling, diffusion or count of equivalent paths. Where two fragments meet, a constant is per site, and is to be multiplied by both coverages. The adsorbate's atoms vibrate harmonically on a rigid slab, with imaginary modes and those under 50 cm⁻¹ raised to that, which understates the entropy of what is loosely bound. They leave out the layer's own vibrations and the entropy of its arrangements.", "°C": [200, 300, 400], "forward": {"rev-vdW-DF2_zero_point_change_to_the_top_eV": -0.04, "rev-vdW-DF2_prefactor_over_the_top_at_300_°C_per_s": "3.3e+12", "log10_rate_constant_per_s": {"rev-vdW-DF2": [10.6, 11.0, 11.2], "r²SCAN+rVV10": [11.1, 11.4, 11.6], "optB88-vdW": [9.3, 9.9, 10.3], "RPBE": [7.9, 8.7, 9.3], "range": [3.2, 2.7, 2.3], "range_without_RPBE": [1.8, 1.5, 1.3]}}, "backward": {"rev-vdW-DF2_zero_point_change_to_the_top_eV": 0.02, "rev-vdW-DF2_prefactor_over_the_top_at_300_°C_per_s": "2.3e+12", "log10_rate_constant_per_s": {"rev-vdW-DF2": [-2.6, 0.1, 1.9], "r²SCAN+rVV10": [-4.4, -1.5, 0.6], "optB88-vdW": [-0.7, 1.6, 3.2], "RPBE": [-6.5, -3.2, -0.8], "range": [5.8, 4.8, 4.0], "range_without_RPBE": [3.7, 3.1, 2.6]}}, "from_the_gas": {"about": "Of an ideal gas that is trapped at every collision, and then either leaves or takes this step, on 15 sites a nm². It assumes a free way to where the path begins, which may be a ready hole in the layer, so the real chance may be orders of magnitude lower.", "collisions_per_site_and_s_at_10_Pa": [8400.0, 7600.0, 7000.0], "log10_chance_per_collision_if_the_way_in_is_free": {"rev-vdW-DF2": [0.0, 0.0, -0.2], "r²SCAN+rVV10": [0.0, 0.0, 0.0], "optB88-vdW": [0.0, 0.0, -0.2], "RPBE": [-15.9, -14.1, -12.8], "range": [15.9, 14.1, 12.8], "range_without_RPBE": [0.0, 0.0, 0.2]}}}, "in_rev-vdW-DF2": {"apart": {"Si3H8*": "H to 1 Rh (×2)", "H*": "H to 2 Rh", "SiH3SiH2SiH2*": "Si to 3 Rh and 1 Si; H to 1 Rh (×2)"}, "along_the_path": {"before": {"eV_against_the_top_on_the_structures_mesh": -0.13, "parting_Si8–H9_Å": 2.04, "bonded": "H to 1 Rh; Si to 1 Rh; H to 2 Rh"}, "top": {"eV_against_the_top_on_the_structures_mesh": 0.0, "parting_Si8–H9_Å": 2.33, "bonded": "H to 1 Rh (×2); Si to 1 Rh"}, "after": {"eV_against_the_top_on_the_structures_mesh": -0.01, "parting_Si8–H9_Å": 2.52, "bonded": "H to 1 Rh (×2); Si to 1 Rh"}}, "at_the_top": {"bonds_to_the_slab_Å": {"H3–Rh(s)": [1.84], "Si8–Rh(s)": [2.51], "H9–Rh(s)": [1.61]}, "own_bonds_Å": {"Si1–H2": 1.48, "Si1–H3": 1.56, "Si1–H4": 1.49, "Si1–Si5": 2.34, "Si5–H6": 1.49, "Si5–H7": 1.5, "Si5–Si8": 2.36, "Si8–H10": 1.49, "Si8–H11": 1.5}, "bader_charge_e": 0.48, "bader_charges_e": {"Si1": 1.8, "Si5": 1.45, "Si8": 1.5}, "work_function_eV": {"the_layer_alone": 6.75, "with_it": 6.26}, "wavenumbers_cm-1": "228i 63 98 106 134 152 161 217 350 372 394 420 458 462 477 501 592 624 646 726 771 847 889 900 917 1821 1858 2115 2125 2179 2184 2191 2265", "to_the_nearest_spectators_Å": ["H2–F(l) 2.30", "Si8–F(l) 2.89", "Si5–F(l) 3.01"], "structure_Å": "Si1 0.00 0.00 1.35; H2 1.45 -0.14 1.09; H3 -0.64 0.39 -0.02; H4 -0.25 1.19 2.21; Si5 -0.98 -1.96 2.16; H6 -2.36 -1.69 2.67; H7 -0.10 -2.35 3.31; Si8 -0.90 -3.90 0.82; H9 -2.15 -2.58 -0.64; H10 0.22 -4.65 1.44; H11 -2.16 -4.69 0.97; Rh(s) -0.89 0.33 -1.85; Rh(s) -0.58 -4.10 -1.66; Rh(s) -2.65 -2.26 -2.14; F(l) 3.72 -0.28 0.74; F(l) 1.77 -2.82 0.55; F(l) -3.02 -0.52 0.47"}}, "notes": ["Si3H8* is bound differently on the clean face (Si to 1 Rh and 1 Si; H to 1 Rh (×2); H to 1 Si (×2); Si to 1 Rh), so the two faces' values are of unlike states.", "In RPBE the reactant lies above the free molecule at this structure, so barriers and rates from that state mean little there."], "doubts": ["The barrier to getting through the layer from the gas has no estimate here, and may be what limits this step.", "Some of these results are doubtful; see the notes after them."], "notes_on_the_results": {"doubts": ["Si3H8*, with the layer, moves an atom of the slab by about 2.11 Å, so it doesn't simply lie on the face as that was cut.", "In rev-vdW-DF2 3 of 5 starts of Si3H8* on the clean face didn't stay as they were. The lowest of those became SiH3SiHSiH3* + H*, 0.37 eV below the given state, which may be short-lived.", "On PET-MAD 14 of 48 starts of Si3H8* on the clean face broke up, so it may split as it lands. Its state is only the lowest that stayed whole.", "H*, with the layer, moves an atom of the slab by about 1.73 Å, so it doesn't simply lie on the face as that was cut.", "SiH3SiH2SiH2*, with the layer, moves an atom of the slab by about 1.91 Å, so it doesn't simply lie on the face as that was cut.", "The top, with the layer, moves an atom of the slab by about 2.09 Å, so it doesn't simply lie on the face as that was cut.", "The top is taken against the reactant's rearranged layer too.", "In rev-vdW-DF2 the minimum just after the top is shallow, and lies about 1.37 eV above the products' own states. The way on from there wasn't followed, so the barrier may be too low."]}, "run_times": ["a search for a fragment's layers with the learned potential PET-MAD (128 atoms): 7,575 s on 16 vCPUs (AMD EPYC).", "anneals by molecular dynamics, and relaxations with a learned potential, and not DFT (112 atoms): 118 s on one shared H100.", "relaxations with a learned potential, and not DFT (112 atoms): 3 s on one shared H100.", "rev-vdW-DF2 relaxation of a slab in our DFT code, 5 runs (112 atoms): 119 to 319 s each on 16 vCPUs (AMD EPYC, Intel Xeon).", "rev-vdW-DF2 single point on a slab in our DFT code, with a search for lower electronic states, 6 runs (112 to 123 atoms): 35 to 976 s each on 16 vCPUs (AMD EPYC, Intel Xeon).", "a search for a fragment's poses with the learned potential PET-MAD (107 atoms): 366 s on 16 vCPUs (AMD EPYC).", "a search for a step's saddles with the learned potential PET-MAD, 3 runs (107 to 123 atoms): 963 to 2,114 s each on 16 vCPUs (AMD EPYC).", "a search for a fragment's poses among spectators with the learned potential PET-MAD (123 atoms): 1,818 s on 16 vCPUs (AMD EPYC).", "rev-vdW-DF2 search for a saddle and its ends in our DFT code, with the learned potential PET-MAD choosing the steps, 3 runs (123 atoms): 358 to 3,625 s each on 16 vCPUs (AMD EPYC, Intel Xeon).", "r²SCAN+rVV10 single point on a slab in our DFT code, with a search for lower electronic states, 3 runs (112 to 123 atoms): 165 to 488 s each on 16 vCPUs (AMD EPYC, Intel Xeon).", "optB88-vdW single point on a slab in our DFT code, with a search for lower electronic states, 3 runs (112 to 123 atoms): 40 to 143 s each on 16 vCPUs (AMD EPYC, Intel Xeon).", "RPBE single point on a slab in our DFT code, with a search for lower electronic states, 3 runs (112 to 123 atoms): 32 to 46 s each on 16 vCPUs (AMD EPYC, Intel Xeon).", "rev-vdW-DF2 force constants of an adsorbate by finite differences in our DFT code, 2 runs (123 atoms): 658 to 812 s each on 16 vCPUs (AMD EPYC, Intel Xeon)."]}